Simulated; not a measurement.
{"formula": "CaBiO(CO3)F", "space_group": "Pcca", "property": "refractive index and optical absorption", "method": {"name": "r²SCAN with spin–orbit coupling, by independent particles, with the shift that would give HSE06's gap without the coupling, and without excitons, local fields or phonons", "program": "dft", "known_error": "In our tests it missed 15 measured gaps of compounds of Tl, Pb or Bi by 0.4 eV on average, mostly too low, and eight refractive indices were 4% too high."}, "notes": ["Each transition is smeared by 0.1 eV, which limits how well an onset is placed.", "The remaining notes are on the crystal's structure and ground state.", "With spin–orbit coupling a gap in r²SCAN is usually too narrow, so it needn't be nearer the real one than the gap without."], "structure": {"cell": {"a": 5.354, "b": 13.591, "c": 5.359}, "sites": [["Ca", "4c", 0, 0.4006, 0.25], ["Bi", "4c", 0, 0.0945, 0.25], ["C", "4c", 0, 0.7439, 0.25], ["O", "4c", 0, 0.8406, 0.25], ["O", "4d", 0.25, 0, 0.0027], ["O", "8f", 0.1482, 0.3007, 0.8973], ["F", "4e", 0.25, 0.5, 0.0125]], "relaxed_in": "r²SCAN", "starting_structure": "a measured one from the Crystallography Open Database"}, "values": {"refractive_index_at_long_wavelengths": 1.96, "electronic_permittivity": 3.83, "refractive_index_at_589_nm": 2.01, "refractive_index_at_589_nm_by_polarisation": {"along a": 2.03, "along b": 1.97, "along c": 2.02}, "birefringence_at_long_wavelengths": 0.05, "birefringence_at_589_nm": 0.059, "abbe_number": 27, "onset_of_direct_absorption_at_1_per_μm_eV": 4.26, "onset_above_band_gap_eV": 0.64, "onset_of_direct_absorption_at_10_per_μm_eV": 5.19, "direct_absorption_at_589_nm_per_μm": 0, "efficiency_of_an_ideal_solar_cell_0.5_μm_thick_by_direct_absorption_percent": 0.1}, "ground_state": {"method": "r²SCAN", "program": "dft", "energy_above_hull_meV_per_atom": 0, "magnetic_order": "none"}, "notes_on_the_results": {"notes": ["Every transition is moved up by 1.05 eV, which without the coupling would make the least direct gap 4.04 eV, as in HSE06. The coupling narrows r²SCAN's least direct gap by 0.42 eV, to 2.57 eV, which the shift makes 3.62 eV. It narrows r²SCAN's band gap by 0.42 eV, and the same change turns the 4.04 eV in HSE06 into 3.62 eV.", "Direct absorption that is under 1 per μm, but can still matter in a thick piece, begins at the least direct gap of 3.62 eV.", "The polarisations' onsets lie close together: their spread, from where one reaches 1 per μm to where all do, is 0.05 eV.", "Up to 11 eV, the mean ε₂, smoothed, has peaks of 4.3 at 6.0 eV, 3.3 at 7.5 eV and 5.2 at 9.1 eV.", "Without the coupling, by the same functional and shift, absorption would reach 1 per μm at 5.09 eV, which is 1.05 eV above its band gap of 4.04 eV; the index at 589 nm would be 1.96; the Abbe number would be 34.4; a film's efficiency would be 0.0%.", "The remaining notes are on the crystal's structure and ground state.", "Without spin–orbit coupling, a wide gap in r²SCAN of an oxide of Bi is typically within about 10% of the measured edge of absorption."]}, "run_times": {"this_property": ["r²SCAN single point (32 atoms, 36 k-points): 18 s on 4 vCPUs (AMD EPYC).", "r²SCAN single point (32 atoms, 100 k-points): 11 s on 16 vCPUs (AMD EPYC).", "HSE06 single point with band energies (32 atoms, 36 k-points, bands at 1 k-point): 54 s on 16 vCPUs (AMD EPYC).", "r²SCAN+SOC single point with band energies (32 atoms, 36 k-points, with a search for the band edges over many further k-points): 27 s on 16 vCPUs (AMD EPYC).", "r²SCAN+SOC single point with independent-particle optics (32 atoms, 36 k-points, 972-point k-mesh for the optics, 216 empty bands): 58 min on 32 vCPUs (AMD EPYC).", "r²SCAN single point with independent-particle optics (32 atoms, 36 k-points, 972-point k-mesh for the optics, 108 empty bands): 4.2 min on 16 vCPUs (AMD EPYC).", "r²SCAN single point with independent-particle optics (32 atoms, 50 k-points, 108 empty bands): 18 min on 4 vCPUs (AMD EPYC).", "Together these used 34 vCPU-hours."]}}